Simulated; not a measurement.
{"formula": "Ba2AuBi2", "space_group": "C2/m", "property": "Bader charges", "method": {"name": "r²SCAN+rVV10, with Bader's analysis of the density", "program": "our DFT code", "known_error": "In our tests on over 100 crystals, our DFT code's and VASP's mean charges of an element differed by 0.01 e in the median, and by about 0.3 e at most, in perchlorates, where our DFT code's match a calculation with all the electrons."}, "notes": ["Sites are numbered by element in the order of the structure's list, and are given only where an element's atoms differ by 0.05 e or more.", "A Bader charge is not an oxidation state: in a salt it's usually smaller, and in an alloy it also counts how the atoms share the space.", "Our own script averages the atoms' charges, and gives any maximum of the density on a bond between two like atoms of a non-metal or metalloid to those atoms.", "Electrons between the atoms, as in an electride, count as an atom's unless the density has a maximum there.", "The values leave out spin–orbit coupling."], "values": {"mean_charges_e": {"Ba": 1.28, "Au": -0.84, "Bi": -0.86}, "charges_of_unlike_sites_e": {"Bi1": -0.49, "Bi2": -1.23}, "mean_basin_volumes_Å3": {"Ba": 29.9, "Au": 32.2, "Bi": 44.0}}, "structure": {"cell": {"a": 12.693, "b": 4.84, "c": 12.647, "beta": 112.06}, "sites": [["Ba", "4i", 0.0715, 0, 0.3968], ["Ba", "4i", 0.3119, 0, 0.8508], ["Au", "4i", 0.422, 0, 0.1901], ["Bi", "4i", 0.0642, 0, 0.92], ["Bi", "4i", 0.3348, 0, 0.3645]], "relaxed_in": "r²SCAN+rVV10", "starting_structure": "a calculated one from the Alexandria database"}, "ground_state": {"method": "r²SCAN+rVV10", "program": "our DFT code", "energy_above_hull_meV_per_atom": 60, "magnetic_order": "none"}, "run_times": {"this_property": ["Our DFT code, r²SCAN+rVV10 single point with Bader charges (10 atoms, 240 k-points): 22 s on 16 vCPUs (AMD EPYC)."]}}